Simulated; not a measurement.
{"formula": "Sr4P2O", "space_group": "I4/mmm", "property": "spin–orbit splittings at the band edges", "method": {"name": "r²SCAN with spin–orbit coupling", "program": "dft", "known_error": "In our tests on 11 semiconductors with no atom heavier than tellurium, r²SCAN's split-off energies were typically 5% under the measured ones (in Carrier and Wei, arXiv:cond-mat/0403409), while its gaps are usually too narrow, and its spin splittings have had only one test against measurement (Sakano et al., arXiv:1205.3005)."}, "notes": ["The bands, and so the gap, were made self-consistent with spin–orbit coupling, with no atom moved.", "The crystal has an inversion, which with time reversal keeps every level twofold, so no band's spins are split.", "Coordinates of k are in the reciprocal axes of the conventional cell.", "The remaining notes are on the crystal's structure and ground state.", "The gap in r²SCAN+rVV10 is typically 20 to 30% too narrow, by our tests."], "values": {"r²SCAN_gap_without_the_coupling_eV": 1.55, "r²SCAN_gap_with_the_coupling_eV": 1.54, "valence_top_at": "Γ", "conduction_bottom_at": "zone-boundary point k = (0, 0, 1)", "valence_split_off_energy_eV": 0.058, "valence_spin_splitting_meV": 0, "valence_spin_splitting_coefficient_α_eV_Å": 0, "conduction_spin_splitting_meV": 0, "conduction_spin_splitting_coefficient_α_eV_Å": 0}, "structure": {"cell": {"a": 4.785, "c": 15.935}, "sites": [["Sr", "4c", 0, 0.5, 0], ["Sr", "4e", 0, 0, 0.1748], ["P", "4e", 0, 0, 0.3648], ["O", "2a", 0, 0, 0]], "relaxed_in": "r²SCAN+rVV10", "starting_structure": "a calculated one from the Materials Project"}, "ground_state": {"method": "r²SCAN+rVV10", "program": "dft", "energy_above_hull_meV_per_atom": 0, "magnetic_order": "none"}, "notes_on_the_results": {"notes": ["Without the coupling, the valence edge at Γ has three levels within 52 meV. With it, the second pair of levels there lies 48 meV lower than the first, and the third 93 meV lower. That fits one threefold level which the crystal field has split, with a split-off energy of 58 meV, though the levels' orbitals weren't examined.", "Without the coupling, the conduction edge isn't a threefold level that lies clear of the other bands, so it gets no split-off energy."]}, "run_times": {"this_property": ["r²SCAN single point, 2 runs (7 atoms): 2 s (75 k-points) and 4 s (243 k-points) on 4 vCPUs (AMD EPYC).", "r²SCAN single point with band energies, 2 runs (7 atoms, 75 k-points): 5 s (bands at 6 k-points) and 6 s (bands at 39 k-points) on 4 vCPUs.", "r²SCAN+SOC single point with band energies (7 atoms, 75 k-points, with a search for the band edges): 15 s on 16 vCPUs (AMD EPYC).", "Together these used 5.1 vCPU-minutes."]}}